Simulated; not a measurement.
{"formula": "La3CoInS7", "space_group": "P6_3", "property": "lattice thermal conductivity", "of": {"temperature_K": 300}, "method": {"name": "the phonons' Boltzmann equation with three-phonon, four-phonon and isotope scattering but none by spins, and wave-like tunnelling between branches, on forces from r²SCAN", "program": "The DFT code, phono3py 4.13 and FourPhonon 1.3, with our own scripts for the force constants", "known_error": "In our test of r²SCAN near 300 K on 7 crystals with such strongly damped phonons, it was typically a factor of 1.4 from the measured value, and mostly too low. None of those was a metal or a magnet, or held hydrogen."}, "notes": ["The conductivity is a mean over directions, for the perfect lattice as it is at 0 K, whether or not that survives to this temperature.", "The force constants were fitted to the forces in 30 randomly displaced supercells, with Born charges found by perturbation theory with PBEsol+U, on the crystal as relaxed in that, with a U of 3.32 eV on Co.", "The strongest bonds set the cubic forces' share, which says little of a loosely held atom.", "The carriers' medians are weighted by the heat that each mode carries, and that of the free path needn't be the product of the other two. These medians follow whichever modes still carry the heat, so more scattering can raise them.", "Branches are counted from the lowest at each wavevector.", "The phonons' mesh has 225 wavevectors, and a listed mode's share of the heat is that of all its equivalent wavevectors together. The modes nearest Γ also stand for the longer waves that the mesh misses, so their shares, and those of the lowest frequencies, depend on the mesh.", "Tunnelling between branches is in the conductivity, and is left out of the shares of the heat and of the medians.", "An element's sites are numbered in the order in which the structure lists them.", "The heat capacity and the diffusivity too are the vibrations' alone.", "Wavevectors q are in the reciprocal axes of the conventional cell.", "The remaining notes are on the crystal's structure and ground state.", "r²SCAN can choose the wrong magnetic order, or give one to a crystal that really has none."], "caution": "Some of these results are doubtful; see the notes after them.", "values": {"conductivity_W_per_m_K": 1.1, "conductivity_by_axis_W_per_m_K": {"a": 0.87, "b": 0.87, "c": 1.4}, "isotopically_pure_conductivity_W_per_m_K": 1.1, "conductivity_in_100_nm_grains_W_per_m_K": 0.82, "conductivity_by_axis_within_one_100_nm_grain_W_per_m_K": {"a": 0.71, "b": 0.71, "c": 1.1}, "frequency_below_which_heat_is_carried_in_100_nm_grains_cm-1": {"50%": 35, "90%": 96}, "percent_of_heat_by_the_lowest_three_branches_in_100_nm_grains": 71, "lattice_thermal_diffusivity_mm2_per_s": 0.65, "isochoric_heat_capacity_MJ_per_m3_K": 1.63, "heat_carriers": {"median_free_path_nm": 30, "median_speed_km_per_s": 2.2, "median_lifetime_ps": 12, "percent_of_heat_capacity_that_carries_half_the_heat": 0.41}, "frequency_below_which_heat_is_carried_cm-1": {"50%": 31, "90%": 71}, "percent_of_heat_by_frequency_cm-1": {"0 to 20": 16, "20 to 40": 55, "40 to 60": 15, "60 to 80": 6, "80 to 100": 1, "100 to 120": 2, "over 120": 5}, "percent_of_heat_by_branch": {"1": 24, "2": 27, "3": 28, "4": 2, "5": 2, "6": 3, "7 to 72": 14}, "modes_that_carry_the_most_heat": [{"branch": 3, "at": "q = (0, 0, 1/9)", "equivalent_wavevectors": 2, "frequency_cm-1": 24, "speed_km_per_s": 4.1, "lifetime_ps": 45, "percent_of_heat": 9.2}, {"branch": 3, "at": "q = (1/5, 0, 1/9)", "equivalent_wavevectors": 12, "frequency_cm-1": 39, "speed_km_per_s": 3.2, "lifetime_ps": 11, "percent_of_heat": 8.0}, {"branch": 2, "at": "q = (1/5, 0, 1/9)", "equivalent_wavevectors": 12, "frequency_cm-1": 24, "speed_km_per_s": 2.2, "lifetime_ps": 19, "percent_of_heat": 6.8}, {"branch": 2, "at": "q = (1/5, 0, 0)", "equivalent_wavevectors": 6, "frequency_cm-1": 19, "speed_km_per_s": 2.3, "lifetime_ps": 26, "percent_of_heat": 6.1}, {"branch": 3, "at": "q = (1/5, 0, 0)", "equivalent_wavevectors": 6, "frequency_cm-1": 31, "speed_km_per_s": 3.2, "lifetime_ps": 13, "percent_of_heat": 6.0}, {"branch": 1, "at": "q = (1/5, 0, 1/9)", "equivalent_wavevectors": 12, "frequency_cm-1": 20, "speed_km_per_s": 2.0, "lifetime_ps": 20, "percent_of_heat": 5.6}, {"branch": 1, "at": "q = (1/5, 0, 0)", "equivalent_wavevectors": 6, "frequency_cm-1": 18, "speed_km_per_s": 2.4, "lifetime_ps": 20, "percent_of_heat": 5.1}, {"branch": 1, "at": "q = (1/5, 0, 2/9)", "equivalent_wavevectors": 12, "frequency_cm-1": 31, "speed_km_per_s": 2.2, "lifetime_ps": 12, "percent_of_heat": 3.4}], "heat_capacity_weighted_anharmonic_linewidth_percent_of_frequency": 4.3, "cubic_forces_at_classical_thermal_displacements_percent_of_harmonic": 18, "four_phonon_percent_of_heat_carrying_phonons_scattering": 8, "tunnelling_percent_of_conductivity": 22}, "structure": {"cell": {"a": 10.155, "c": 6.353}, "sites": [["La", "6c", 0.1515, 0.3736, 0], ["Co", "2a", 0, 0, 0.1869], ["In", "2b", "1/3", "2/3", 0.5713], ["S", "2b", "1/3", "2/3", 0.193], ["S", "6c", 0.0822, 0.5669, 0.7372], ["S", "6c", 0.0942, 0.2243, 0.4191]], "relaxed_in": "r²SCAN", "starting_structure": "a measured one from the Crystallography Open Database"}, "ground_state": {"method": "r²SCAN", "program": "dft", "energy_above_hull_meV_per_atom": 29, "magnetic_order": "antiferromagnetic"}, "notes_on_the_results": {"notes": ["The forces are those of the antiferromagnetic state that was calculated, at 0 K. Its spins then have less symmetry than the crystal, so the fit averages the force constants over their domains, and misses the harmonic forces by 1.8%. Heat that the spins carry is left out, and so is their scattering of phonons. That scattering would lower the lattice's part, above all where the spins are disordered. In our test at 300 K, MnF₂, MnO and MnTe, and NiO and Fe₂O₃ with a U, came out at 0.7 to 1.4 times their measured conductivities, but Cr₂O₃ at 3.4 times.", "The conductivity would be 7% higher without four-phonon scattering, and unchanged in the relaxation-time approximation.", "Our own correction for the longest sound waves, which phono3py's mesh samples poorly, gives 15% of the conductivity.", "The grains' walls are taken to scatter every phonon. The conductivity in grains includes 0.23 W/(m K) of tunnelling, which was calculated again with the walls' scattering added to the modes' widths. The values by axis within one grain include tunnelling.", "Tunnelling isn't calculated again for the mean values without four-phonon scattering and with one isotope of each element, but is held at 0.23 W/(m K).", "By the fitted force constants, the lowest optical mode at Γ is 46 cm⁻¹, moving the atoms mostly perpendicular to c, with 85% of its kinetic energy on La and 14% on S; and the lowest mode of the waves that double the cell, at M, is 35 cm⁻¹, moving the atoms mostly perpendicular to c, with 63% of its kinetic energy on La, 19% on S (12% on S2) and 18% on In. Under 40 cm⁻¹ the fit can be off by tens of cm⁻¹, and can hide a weak instability. A mode can be low because its atoms are heavy, so these shares needn't show which atom is held most loosely.", "At 300 K its phonons are strongly damped. Heat then also shifts their frequencies, which is left out, and can change the value by a third or more.", "The fitted force constants give no imaginary phonon.", "Its stability wasn't tested further by a spectrum from frozen waves.", "The remaining notes are on the crystal's structure and ground state.", "In its magnetic order, a distortion shifts atoms by up to 0.02 Å, which is averaged out in the structure that is given.", "Without a U, the gap in r²SCAN of a compound with moments on an open d shell can be several times too narrow."]}, "run_times": {"this_property": ["Drawing of randomly displaced supercells: 3 s on 4 vCPUs (Intel Xeon).", "r²SCAN single point, 32 runs (spin-polarised): from 2.5 min (144 atoms, 2 k-points) to 21 min (240 atoms, 2 k-points) on 16 vCPUs (AMD EPYC), summing to 4.9 h.", "r²SCAN single point, 2 runs (240 atoms, 2×2×2 k-mesh, spin-polarised): 26 to 31 min each on 32 vCPUs.", "PBEsol+U single point, 4 runs (48 atoms, spin-polarised): from 41 s (12 k-points) to 1.9 min (48 k-points) on 16 vCPUs (AMD EPYC), summing to 4.7 min.", "PBEsol+U search for the lowest filling of the orbitals (48 atoms, 4 k-points, spin-polarised, light settings): 4.2 min on 16 vCPUs (AMD EPYC).", "PBEsol+U relaxation, 2 runs (48 atoms, spin-polarised): 59 s (12 k-points, 6 steps) and 70 s (24 k-points, 2 steps) on 16 vCPUs (AMD EPYC).", "PBEsol+U single point with band energies, 2 runs (48 atoms, 40 k-points, spin-polarised): 3.6 min (bands at 36 k-points) and 6.8 min (bands at 96 k-points) on 16 vCPUs (AMD EPYC).", "PBEsol+U DFPT permittivity and Born charges with their ground state (48 atoms, 24 k-points, 192-point k-mesh for the field's response in a reduced basis, spin-polarised): 34 min on 32 vCPUs (Intel Xeon).", "phono3py and FourPhonon, phonon Boltzmann transport with three-phonon scattering and randomly sampled four-phonon processes, after a fit of force constants to given forces (24 atoms, 225 three-phonon q-points): 3.1 min on 16 vCPUs (Intel Xeon).", "Together these used 133 vCPU-hours."]}}